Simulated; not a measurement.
{"formula": "Ba3Zr2S7", "space_group": "P4_2/mnm", "property": "relaxed structure and ground state", "method": {"name": "PBE0", "program": "dft", "in_general": "The crystal is relaxed with density functional theory in a plane-wave PAW code, using PBE0, a hybrid functional with a quarter of exact exchange, with spin. DFT starts from a learned potential's guess (PET-MAD or PET-OMat) where that lies near the starting structure, and from the starting structure too where the guess goes far. A few collinear magnetic orders are tried wherever a moment survives, and the relaxation keeps the starting symmetry unless such an order lowers it. All this is at 0 K, for perfectly ordered crystals, without zero-point energy, spin–orbit coupling, a Hubbard U or long-range dispersion forces. Here r²SCAN relaxes each crystal first and searches its magnetic orders. PBE0 then relaxes it again on a coarser k-mesh, and its energy is corrected to the usual mesh by the change that r²SCAN shows between the two. In HSE06, where we tested it, that leaves an error of about 2 meV per atom in an insulator, and up to 20 in a metal. Where both functionals give a crystal no moments and a gap of over 0.15 eV, and r²SCAN shows that the coarser mesh displaces its structure, that is corrected in the same way.", "caveats": ["PBE0 is meant for wide gaps. In our tests, those that it put under 5 eV were 0.5 eV too wide on average, though ZnO's and AgCl's were a little too narrow."]}, "values": {"volume_Å3_per_atom": 26.7, "density_g_per_cm3": 4.24, "formation_energy_eV_per_atom": -2.119, "band_gap_eV": 2.28, "least_direct_gap_eV": 2.38, "magnetic_order": "none"}, "structure": {"cell": {"a": 7.113, "c": 25.333}, "sites": [["Ba", "4f", 0.2452, 0.2452, 0], ["Ba", "8j", 0.2649, 0.2649, 0.1811], ["Zr", "8j", 0.2508, 0.2508, 0.4001], ["S", "4e", 0, 0, 0.1125], ["S", "4e", 0, 0, 0.4181], ["S", "4g", 0.2065, 0.7935, 0], ["S", "8h", 0, 0.5, 0.0958], ["S", "8j", 0.2146, 0.2146, 0.3024]], "relaxed_in": "PBE0", "starting_structure": "a measured one from the Crystallography Open Database", "before_relaxation": {"space_group": "P4_2/mnm", "cell": {"a": 7.057, "c": 25.371}, "sites": [["Ba", "4f", 0.2462, 0.2462, 0], ["Ba", "8j", 0.2605, 0.2605, 0.1815], ["Zr", "8j", 0.2503, 0.2503, 0.4002], ["S", "4e", 0, 0, 0.1089], ["S", "4e", 0, 0, 0.4159], ["S", "4g", 0.2141, 0.7859, 0], ["S", "8h", 0, 0.5, 0.0955], ["S", "8j", 0.2218, 0.2218, 0.302]]}}, "measured": ["Measured at 153 K: a = 7.057 Å and c = 25.371 Å (Hung et al., Acta Crystallographica C, 1997; COD 2006288). The relaxed volume is 1.4% larger. In the measured cell, the relaxed fractional coordinates put every atom within 0.10 Å of its measured place."], "notes_on_the_results": {"notes": ["Relaxed Ba₃Zr₂S₇: space group P4_2/mnm, 48 atoms in the primitive cell, 26.70 Å³ per atom, 4.24 g/cm³", "Neighbours: Ba1 has 12 S at 3.22 to 3.91 Å [BaS₁₂ cuboctahedron]. Ba2 has 9 S (7 at 3.11 to 3.45 and 2 at 3.94 Å). Zr has 6 S at 2.50 to 2.57 Å [ZrS₆ octahedron]. S1 and S3 have 2 Zr at 2.53 to 2.57 Å (161 to 165° apart) and 4 Ba (2 at 3.18 to 3.22 and 2 at 3.77 to 3.91 Å). S2 and S4 have 2 Zr at 2.52 to 2.56 Å (160 to 175° apart) and 4 Ba at 3.30 to 3.49 Å. S5 has 1 Zr at 2.50 Å and 5 Ba (1 at 3.11, 2 at 3.23 and 2 at 3.94 Å).", "Formation energy: −2.119 eV per atom, from bcc Ba (space group Im-3m), hcp Zr (space group P6_3/mmc) and orthorhombic S₈ (space group Fddd).", "Magnetism: no moments.", "r²SCAN had relaxed the crystal to 26.95 Å³ per atom.", "Band gap (PBE0): 2.28 eV, indirect, from M to Γ. The least direct gap is 2.38 eV, at Γ. On this structure r²SCAN's gap is 1.11 eV, and its least direct gap is 1.23 eV. PBE0 is meant for wide gaps. In our tests, those that it put under 5 eV were 0.5 eV too wide on average, though ZnO's and AgCl's were a little too narrow."]}, "run_times": {"this_calculation": ["The learned potential PET-MAD, first guess at the structure, which DFT may not use (48 atoms): 22 s on 4 vCPUs (AMD EPYC).", "r²SCAN single point, 3 runs (48 atoms): from 13 s (32 k-points) to 28 s (16 k-points, spin-polarised) on 16 vCPUs, summing to 60 s.", "r²SCAN single point (48 atoms, 9 k-points): 16 s on 4 vCPUs (AMD EPYC).", "r²SCAN relaxation (48 atoms, 16 k-points, 5 steps): 18 s on 16 vCPUs (AMD EPYC).", "PBE0 relaxation (48 atoms, 9 k-points, 5 steps): 2.2 min on 32 vCPUs (AMD EPYC).", "r²SCAN single point with band energies, 2 runs (48 atoms, 16 k-points): 23 s (bands at 12 k-points) and 36 s (bands at 26 k-points) on 16 vCPUs (Intel Xeon).", "PBE0 single point with band energies (48 atoms, 9 k-points, bands at 2 k-points): 81 s on 32 vCPUs (AMD EPYC).", "Together these used 2.5 vCPU-hours."]}}